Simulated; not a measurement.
{"formula": "Ti2CrRh", "space_group": "P4/mmm", "property": "phonon-limited electrical resistivity", "method": {"name": "An attempt at harmonic phonons and their coupling to each spin's electrons by linear response in PBEsol, without spin–orbit coupling", "program": "dft", "known_error": "It leaves out magnons and disorder of the spins, and in our tests it gave 0.24 to 0.79 times the measured resistivities of seven magnets that are ordered at 300 K, and Fe's current a polarisation of 21%, against 77% measured in a film (arXiv:2412.20531)."}, "notes": ["It's in PBEsol since we don't run r²SCAN's linear response on magnets.", "The remaining notes are on the crystal's structure and ground state.", "r²SCAN puts the magnetic metals Cr, Fe and Co too low in energy beside many of their compounds, so one that has been made can seem unstable, most of all where that element is among its competing phases.", "r²SCAN can give a metal moments that are too large, or that the real one lacks, and can choose the wrong order."], "caution": "The crystal's structure or ground state is in some doubt; see the notes after the results.", "structure": {"cell": {"a": 3.041, "c": 6.212}, "sites": [["Ti", "2g", 0, 0, 0.2431], ["Cr", "1c", 0.5, 0.5, 0], ["Rh", "1d", 0.5, 0.5, 0.5]], "relaxed_in": "r²SCAN", "starting_structure": "a calculated one from the Open Quantum Materials Database"}, "values": {"resistivity_300K_microohm_cm": null}, "ground_state": {"method": "r²SCAN", "program": "dft", "energy_above_hull_meV_per_atom": 30, "magnetic_order": "ferromagnetic", "kind_of_order_is_decided_in_this_method": false}, "notes_on_the_results": {"notes": ["No value is given. PBEsol loses its moments, so the response would be of another state than the ground state's. Either state may be the real one.", "The remaining notes are on the crystal's structure and ground state.", "Learned potentials relaxed some other structures of this formula and put them higher, and DFT didn't calculate them, so one may still be lower.", "The magnetic order is undecided, since the lowest states are too close to rank with confidence."]}, "run_times": {"this_property": ["PBEsol single point (4 atoms, 144 k-points, spin-polarised): 5 s on 4 vCPUs (Intel Xeon).", "PBEsol relaxation, 2 runs (4 atoms): 16 s (648 k-points, spin-polarised, 8 steps) and 18 s (3,872 k-points, 6 steps) on 4 vCPUs.", "PBEsol relaxation (4 atoms, 3,872 k-points, spin-polarised, 2 steps): 59 s on 16 vCPUs (Intel Xeon).", "Together these used 18 vCPU-minutes."]}}